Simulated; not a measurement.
{"formula": "NbVGe2Sb2", "space_group": "P4mm", "property": "relaxed structure and formation energy", "method": {"name": "r²SCAN", "program": "dft", "known_error": "On compounds other than oxides and halides in our tests, it missed measured formation enthalpies by 0.06 eV per atom and volumes by 1.6% on average. Its competing phases and elements may have used any of our builds. Put on one zero, their energies agreed within 0.13 meV per atom in nine of ten, but about one magnetic run in fifty ended in another state."}, "notes": ["A learned potential took the relaxation's first steps, and DFT finished it. No distortion of lower symmetry was looked for, except any that an order of spins or orbitals brings, so the crystal may be unstable against one.", "The values with spin–orbit coupling rest on a further run, with no atom moved. All the others leave it out.", "The hull is built from a list of measured and predicted phases of these elements, in the same method. Most of those were relaxed by a learned potential and then loosely by DFT, which in a few left the potential's cell as it was.", "In our tests the cohesive energies of 22 transition metals missed by 0.4 eV per atom on average, and a compound carries its elements' errors in proportion.", "The states at the Fermi level are averaged over about 0.1 eV.", "A label such as Sb1 counts that element's sites, in the structure's order.", "Our list of phases has no other structure of this formula, so none was compared."], "structure": {"cell": {"a": 3.683, "c": 8.057}, "sites": [["Nb", "1a", 0, 0, 0], ["V", "1b", 0.5, 0.5, 0.489], ["Ge", "2c", 0.5, 0, 0.2524], ["Sb", "1a", 0, 0, 0.6211], ["Sb", "1b", 0.5, 0.5, 0.8516]], "relaxed_in": "r²SCAN", "before_relaxation": {"source": "a calculated one from the Open Quantum Materials Database", "space_group": "P4mm", "cell": {"a": 3.701, "c": 8.098}, "sites": [["Nb", "1a", 0, 0, 0], ["V", "1b", 0.5, 0.5, 0.4894], ["Ge", "2c", 0.5, 0, 0.2533], ["Sb", "1a", 0, 0, 0.6211], ["Sb", "1b", 0.5, 0.5, 0.8517]]}}, "values": {"formation_energy_eV_per_atom": -0.263, "energy_above_hull_meV_per_atom": 35, "cohesive_energy_eV_per_atom": 4.25, "band_gap_eV": 0.0, "states_at_fermi_level_per_eV_per_atom": 0.25, "unenhanced_sommerfeld_coefficient_mJ_per_K2_per_mol_of_atoms": 0.59, "density_g_per_cm3": 8.09, "volume_Å3_per_atom": 18.22, "magnetic_order": "none", "formation_energy_with_spin_orbit_eV_per_atom": -0.262, "band_gap_with_spin_orbit_eV": 0.0, "states_at_fermi_level_with_spin_orbit_per_eV_per_atom": 0.25, "dimensions_of_bonding": 3, "is_polar": true, "nearest_neighbours_Å": {"Ge–Ge": 2.6, "V–Ge": 2.65, "Nb–Ge": 2.74, "V–Sb": 2.81, "Nb–Sb": 2.87}, "neighbours": {"Nb": "4 Ge at 2.74 Å and 5 Sb (4 at 2.87 and 1 at 3.05 Å)", "V": "4 Ge at 2.65 Å and 5 Sb (4 at 2.81 and 1 at 2.92 Å)", "Ge": "4 Ge at 2.60 Å, 2 V at 2.65 Å and 2 Nb at 2.74 Å", "Sb1": "4 V at 2.81 Å, 1 Nb at 3.05 Å and 4 Sb at 3.20 Å", "Sb2": "4 Nb at 2.87 Å, 1 V at 2.92 Å and 4 Sb at 3.20 Å"}, "shortest_distances_of_other_pairs_Å": {"Ge–Sb": 3.5, "Nb–Nb": 3.68, "V–V": 3.68}, "lowest_mixture_of_other_formulas": [{"formula": "NbGeSb", "space_group": "P4/nmm", "share_of_atoms": 0.5, "formation_energy_eV_per_atom": -0.371, "structure_is_from": "the Materials Project"}, {"formula": "V5Ge3", "space_group": "I4/mcm", "share_of_atoms": 0.267, "formation_energy_eV_per_atom": -0.422, "structure_is_from": "the Materials Project"}, {"formula": "Sb", "share_of_atoms": 0.167}, {"formula": "Ge", "share_of_atoms": 0.067}], "energy_above_that_mixture_meV_per_atom": 35}, "notes_on_the_results": {"notes": ["The formation energy is relative to bcc Nb, bcc V, diamond Ge and rhombohedral Sb.", "No lower state came from starting with parallel or opposed spins. The first, coarse run had moments, which died in the relaxation.", "It has no gap, as the valence and conduction bands overlap, by at least 0.67 eV.", "With spin–orbit coupling it has no gap, as the valence and conduction bands overlap by at least 0.53 eV. Without it there is none, as they overlap by at least 0.67 eV. The two overlaps come from different k-points, so a change in them needn't all be the coupling's."]}, "run_times": {"relaxation_and_ground_state": ["The learned potential PET-OMat, first guess at the structure, which DFT may not use (6 atoms): 12 s on 4 vCPUs (AMD EPYC).", "r²SCAN single point, 12 runs: from 5 s (6 atoms, 294 k-points, light settings) to 1.8 min (12 atoms, 150 k-points, spin-polarised, light settings) on 4 vCPUs, summing to 3.9 min.", "r²SCAN single point (12 atoms, 192 k-points, spin-polarised, light settings): 11 s on 16 vCPUs (AMD EPYC).", "r²SCAN relaxation, 2 runs (6 atoms, 384 k-points, spin-polarised): 14 s (4 steps) and 27 s (5 steps) on 16 vCPUs.", "r²SCAN single point with band energies, 3 runs (6 atoms, 384 k-points): from 7 s (bands at 20 k-points) to 11 s (bands at 205 k-points) on 4 vCPUs (AMD EPYC), summing to 25 s.", "r²SCAN single point with band energies (6 atoms, 384 k-points, bands at 614 k-points): 13 s on 16 vCPUs (Intel Xeon).", "r²SCAN single point with density of states (6 atoms, 216 k-points, 1,728-point k-mesh for the density of states): 10 s on 4 vCPUs (AMD EPYC).", "r²SCAN+SOC single point with density of states (6 atoms, 216 k-points, 1,728-point k-mesh for the density of states): 38 s on 16 vCPUs (Intel Xeon).", "r²SCAN+SOC single point with band energies (6 atoms, 216 k-points, bands at 13 k-points): 11 s on 4 vCPUs (AMD EPYC).", "Together these used 47 vCPU-minutes."]}}